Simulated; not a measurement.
{"step": "Al(CH3)3Cl* → Al(CH3)3* + Cl*", "face": "θ-CuAl₂(101)", "about": "Part of a network of reactions for the thermal atomic layer deposition of CuAl2 on itself. The slab was cut from the crystal at rev-vdW-DF2's lattice (a = 6.044, c = 4.870 Å), and is 6.3 Å thick, with its lowest 42% of atoms held and Al and Cu outermost. In rev-vdW-DF2 its surface energy is 20% above that of the lowest face that was tried, (001), at chemical potentials midway between those of the film's equilibria with its two neighbouring solids. In rev-vdW-DF2's tests of this slab with Cl, CO and an adatom, a finer k-mesh than the energies' moved an energy of adsorption by up to 0.03 eV (2.5%), a wider cell (where the site was the same) by 0.01 eV (1.1%), and more held layers by 0.11 eV (10.4%), where the percentages are of those energies' mean size. By rev-vdW-DF2's static energies this ending would take up more Al even at the film's Al-poor limit, so a lone fragment here binds to a face that would probably be partly covered. The film is taken to be this form of the crystal, though it may grow in another, or be amorphous.", "method": "Plane-wave PAW DFT in our DFT code. rev-vdW-DF2 made the structures and vibrations, from starts that learned potentials proposed, and r²SCAN+rVV10, optB88-vdW and RPBE are single points on those structures. optB88-vdW is close kin to rev-vdW-DF2, so their agreement shows little, and RPBE has no dispersion, so it binds large fragments too weakly. A star marks what is adsorbed. Each fragment is alone in its cell on a clean face, where a film that grows is crowded and rough. Energies are electronic, with no zero-point energy unless they say so. The slab is Al48Cu24, with its lowest 30 atoms held, in a cell of 1.41 nm² by 25 Å, with a dipole correction. Its k-mesh is 2×2 shifted for structures and 3×3 shifted for energies, which are extrapolated from a Gaussian smearing of 0.2 eV. Each energy had a search for lower electronic states. rev-vdW-DF2's also tested for a magnet, and the other methods have spin only where it found one. Wavenumbers are with the slab held still, so by the reduced mass the stretch of a bond to one of its atoms is too low, by up to about half where that atom is much the lighter. Reactants and products are each at their lowest found, and apart, from runs that aren't among those timed here. For a metal complex that any cycle doses, a whole silane, H2, O2, O3 and N2O, that is only among the forms in which it lands from the gas. Atoms count as bonded within 1.22 times the sum of their covalent radii plus 0.1 Å, and hollows of different stacking aren't told apart.", "search": "The learned potential PET-MAD began 18 scans and 40 guesses with the bonds half made, and refined the lowest, which it also tried at 24 other places. Another learned potential climbed from 32 copies of the lowest tops. DFT tried 4 of the lowest paths, and a lower one may exist. Moves between sites and conformers are taken to be faster than the step. One calculator jumped between all these structures, which is the likely cause of any warning on its trajectory's energy.", "known_errors": ["Against 15 barriers of small molecules on Ru, Rh, Ir and NiAl, derived from measurements (three are those of functionals that match molecular beams, one of them RPBE), the mean absolute error was 0.41 eV (46% of the mean size) in rev-vdW-DF2, 0.50 (55%) in r²SCAN+rVV10, 0.35 (39%) in optB88-vdW and 0.16 (18%) in RPBE. On average rev-vdW-DF2 put the 7 from the gas 0.56 eV (77%) too low, the 5 splittings on the surface 0.29 eV (31%) too low and the 3 recombinations 0.28 eV (22%) too high. In rev-vdW-DF2, 29 differences between them of over 0.2 eV (0.87 on average) were 58% off, and 86% had the right sign. So rev-vdW-DF2 missed our pass mark (0.2 eV and 25%, with differences under 50% off and 85% right in sign). RPBE met it. Trends between faces are barely tested. No measured case had a halogen, a precursor or a large ligand, or was on Mo or a silicide.", "In all 26 whole reactions that were checked against tabulated enthalpies (of metal halides, carbonyls and RuO₄), all four methods put the way from the gaseous precursor to the film too far uphill, by a mean 1.6 to 1.9 eV a molecule (47% to 57% of the mean size). Their spread doesn't show this error, and how it's shared among the steps is unknown.", "A random 162 steps were searched again on PET-MAD alone, about three times as hard and from another seed. In rev-vdW-DF2 its top was over 0.1 eV lower (about 14% of a typical barrier) in 24, and that much higher in 11. Only 10 of the lower ones were converged saddles that lead to the products, and those were at most 0.5 eV lower.", "As a test of the program alone, VASP made r²SCAN+rVV10 single points on the same structures for 1099 steps of smaller fragments without spin. Its barriers differed from our DFT code's by a mean 0.004 eV (0.6% of their mean size), and by at most 0.03."], "outcome": "On the lowest proposed path DFT couldn't converge this step's saddle, so the barrier is only an estimate, which may be too high or too low. The top is no stationary point: DFT relaxed it with its reacting coordinates held where PET-MAD's path was highest, and with springs on any other bond within the adsorbate that was about to part. ", "reaction_energy_eV": {"rev-vdW-DF2": -0.31, "r²SCAN+rVV10": -0.49, "optB88-vdW": -0.24, "RPBE": -0.15, "range": "0.34 eV, 114% of their mean size (0.25 eV without RPBE)", "signs": "agree"}, "in_rev-vdW-DF2": {"apart": {"Al(CH3)3Cl*": "Cl to 1 Al", "Al(CH3)3*": "Al to 1 Al and 1 Cu; C to 1 Al", "Cl*": "Cl to 1 Al and 1 Cu"}, "at_the_top": {"bonds_to_the_slab_Å": {"Cl14–Al(s)": [2.21]}, "own_bonds_Å": {"Al1–C2": 1.98, "Al1–C6": 1.97, "Al1–C10": 1.96}, "bader_charge_e": -0.85, "bader_charges_e": {"Al1": 2.25, "C2": -0.73, "C6": -0.72, "C10": -0.72, "Cl14": -0.79}, "work_function_eV": {"clean": 4.6, "with_it": 4.74}, "largest_move_of_a_slab_atom_Å": 0.18, "wavenumbers_cm-1": "41i 7 25 48 51 54 61 81 83 93 115 163 168 172 273 500 528 554 566 619 629 682 722 730 1153 1171 1183 1384 1388 1391 1395 1401 1407 2897 2911 2926 2964 2979 2982 2989 2991 3015", "structure_Å": "Al1 0.00 0.00 3.56; C2 -1.83 -0.20 2.82; H3 -2.56 -0.07 3.65; H4 -2.08 0.55 2.05; H5 -2.01 -1.20 2.41; C6 1.01 1.67 3.30; H7 0.46 2.43 2.73; H8 1.97 1.50 2.77; H9 1.28 2.11 4.28; C10 0.59 -1.34 4.86; H11 0.30 -2.36 4.56; H12 1.68 -1.33 5.02; H13 0.12 -1.16 5.84; Cl14 2.28 -1.74 1.83; Al(s) 1.65 -0.86 -0.10"}}, "run_times": ["a search for a fragment's poses with the learned potential PET-MAD (86 atoms): 982 s on 16 vCPUs (AMD EPYC).", "a search for a step's saddles with the learned potential PET-MAD (86 atoms): 2,380 s on 16 vCPUs (Intel Xeon).", "rev-vdW-DF2 search for a saddle and its ends in our DFT code, with the learned potential PET-MAD choosing the steps (86 atoms): 3,079 s on 16 vCPUs (Intel Xeon).", "rev-vdW-DF2 relaxation of a slab in our DFT code (72 atoms): 53 s on 16 vCPUs (Intel Xeon).", "rev-vdW-DF2 single point on a slab in our DFT code, with a search for lower electronic states, 3 runs (72 to 86 atoms): 18 to 493 s each on 16 vCPUs (AMD EPYC, Intel Xeon).", "r²SCAN+rVV10 single point on a slab in our DFT code, with a search for lower electronic states, 2 runs (72 to 86 atoms): 139 to 322 s each on 16 vCPUs (AMD EPYC, Intel Xeon).", "optB88-vdW single point on a slab in our DFT code, with a search for lower electronic states, 2 runs (72 to 86 atoms): 32 to 73 s each on 16 vCPUs (AMD EPYC, Intel Xeon).", "RPBE single point on a slab in our DFT code, with a search for lower electronic states, 2 runs (72 to 86 atoms): 27 to 31 s each on 16 vCPUs (AMD EPYC).", "searches for saddles and their ends with a learned potential, and not DFT (86 atoms): 12 s on one shared H100.", "rev-vdW-DF2 force constants of an adsorbate by finite differences in our DFT code, 3 runs (86 atoms): 376 to 1,068 s each on 16 vCPUs (AMD EPYC, Intel Xeon)."]}